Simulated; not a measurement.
{"film": "RuAl", "face": "RuAl(100)", "precursor": "Ru(C6H6)(chd)", "co_reactants": ["Al(CH3)3", "H2"], "abbreviations": {"chd": "1,3-cyclohexadiene, C6H8", "C6H6": "benzene, C6H6"}, "about": "A calculated cycle of thermal atomic layer deposition (ALD), in growth on one face of the film itself, so it says nothing of nucleation on another material. Its values are calculated, and use a measurement only where they say so. The precursor and the process may never have been tried, and volatility wasn't calculated. * marks an adsorbed species, (g) a gas and (s) a solid. Formulas show which atoms are joined, and no multiple bonds.", "caveat": "In rev-vdW-DF2's tests of this slab with Cl, CO and an adatom, a finer k-mesh than the energies' moved an energy of adsorption by up to 0.02 eV (0.9%), a wider cell (where the site was the same) by 0.02 eV (0.9%), and more held layers by 0.02 eV (1.2%), where the percentages are of those energies' mean size.", "series": ["Thermal ALD on RuAl(100) with Al(CH3)3 and then H2, in which the metal's precursor changes", "Thermal ALD on RuAl(100) from Ru(C6H6)(chd), in which the co-reactant changes", "Thermal ALD from Ru(C6H6)(chd) and Al(CH3)3 and then H2, in which the film or its face changes"], "conditions": "Ru(C6H6)(chd) at 10 Pa for 2 s, then Al(CH3)3 at 100 Pa for 10 s, then H2 at 100 Pa for 10 s, each followed by 5 s in vacuum. Single Al(CH3)3 units are in equilibrium with larger molecules, which are taken to land as such units with no barrier.", "method": {"slab": "The slab was cut from the crystal at rev-vdW-DF2's lattice (a = 2.993 Å), and is 8.8 Å thick, with its lowest 57% of atoms held and Al outermost. In rev-vdW-DF2 it had the lowest surface energy of 8 endings of 5 low-index faces that aren't polar, each in its smallest cell, at chemical potentials midway between those of the film's equilibria with its two neighbouring solids.", "dft": "Plane-wave PAW DFT in our DFT code. Each adsorbed fragment and each step was calculated alone on a slab about 11 to 14 Å wide. Learned potentials proposed poses and paths, and rev-vdW-DF2 gave the structures and the adsorbates' harmonic vibrations. r²SCAN+rVV10, optB88-vdW and RPBE are single points on those. optB88-vdW is close kin to rev-vdW-DF2, so their agreement shows little. RPBE has no dispersion, and can leave a molecule unbound on those structures, which acts as a false barrier to its landing, so its kinetics means little for bulky precursors.", "network": "The steps were listed by rule: the loss of each ligand, the scissions of small fragments, chosen transfers of H and of ligands, and the ways to volatile products. A step outside that list may be faster. A metal complex or silane that any of our cycles doses is taken only in the pose in which it lands, even where a step makes it on the face. Some have a form that is lower by 0.2 to about 2 eV, so such a step can be far too slow. A larger ligand breaks down only by the one or two routes that a rough search with the learned potential PET-MAD found easiest, and takes H in one order. That choice matters: for one Ru precursor, adding other cycles' carbon fragments cut the growth 7 to 600 times, and the precursor's own deposition thousands of times. The co-reactant by itself runs on all this cycle's steps, which depend on the precursor's ligands, so its own deposit, and whether growth counts as self-limited, can differ greatly between cycles on one face.", "rates": "Harmonic transition-state theory, on the adsorbates' own modes less a saddle's lowest, with those under 50 cm⁻¹ raised to that, and ideal gases with their full entropy. There's no tunnelling, and equivalent paths count once. Diffusion and a molecule's landing in its adsorbed state are assumed to have no barrier. An atom joins or leaves a solid, with no barrier, as a bare adatom. On a flat face a lone one usually lies well above the solid, so the last ligand may leave more easily at a real step or island. A metal atom can also do so with one of the face's O, as at a kink, and in a further run with one halogen. Either can give etching, which may or may not be real. Where DFT's layers of a compound film's own elements, or of Al or Zn, gather into islands, atoms also pass straight between those and the solids, which can speed etching as well as growth, though a step's values are a lone adatom's. Other atoms first have to leave theirs.", "simulation": "Our own mean-field rate equations, with 15 sites a nm² and nothing fitted to measurements, ran from the clean face for up to 100 cycles. Residues can go on building up for thousands, so even a growth that isn't marked as still changing may later fall, or stop. By-products never return, one with a metal, Si or B but no C or H leaves no faster than its vapour pressure in that functional allows (where it isn't also a reactant, and the calculated solids and 100 Pa of O2 can make it up; RPBE's is often many powers of ten above the others', and can give false etching), and the face keeps its structure. In a cycle, residues stay on top and block the face, and a solid that their chemical potentials favour is only noted. The precursor was also run by itself, on the steps that all its cycles on this face share, and once more with its metal's carbides, nitrides, oxides and phosphides free to grow and one atomic layer of the film within reach. Any carbon of its own can also become graphite, with no barrier, in a third such run, and in no other. In those three its own O, and its N except on a nitride, are crowded as its other fragments are. No other solid has a surface of its own, so the model can miss the growth of an oxide that ends a real window. The cycles ended sooner only where they repeated exactly, or were very slow to integrate. Any others are marked as still changing if their deposit varied by over 5% plus 0.005 atoms a nm² in the last 30, unless they swing. A swing's mean can depend on the time steps. The metal and each calculated compound of the film's two elements can grow, with no barrier to nucleation or to mixing, though a bare metal atom reaches a compound only through its pure solid, and one atomic layer of the earlier film can react in each cycle, or in the whole of a reactant's run by itself. Many windows rest on that depth. Bare foreign adatoms that are under 1e-20 a site name no solid, unless the face also holds islands of them, or bare carbon chains.", "crowding": "A fragment's binding weakens as in DFT's layers of it, or of one with the same two or more atoms other than H, and steeply beyond the densest, which a small cell can make too sharp for a large ligand. Any other, and NH3, is raised by the layer's spreading pressure times its van der Waals footprint, and if it's volatile by at most its binding. Any attraction in DFT's layers is left out, unless single atoms gather into islands. A gas with a calculated vapour pressure counts as volatile above 1e-4 Pa, a sharp switch that can itself start or stop the growth. Only this cycle's own layers lend their curves, so another cycle on this face may crowd the same fragment differently. A molecule that may lie on top of the layer takes almost no room, so one that evaporates slowly can pile up past a layer. A metal complex's saddle is raised as its reactants are, and any other by the mean of its two sides. There are no hydrogen bonds between unlike species, so NH3 and H2O are hindered too much. In 5678 of our rev-vdW-DF2 calculations of a fragment or a saddle in a layer of another, made after this rule was chosen, the mean rise was 0.52 eV, and 0.80 eV by this rule, whose mean error was 0.50 eV (77% of the rises' mean size). 40% of those layers were of O, CO, Cl or F, and 75% on pure metals. A full layer can jam, since a step's products need their whole size in it, which can give a false lack of growth. Growth can be very sensitive to those sizes: making one residue 7% smaller cut one cycle's a hundredfold, and giving fragments that differ only in H their own sizes, in place of one, moved some onsets by over 200 K, in several functionals alike. The model also assumes that H crowds only H, that bare metal atoms crowd only each other, that a co-reactant's own O, N, halogen, Si, B, Al or Zn species crowd only each other (but for O beside a halide or oxide precursor), and that all the rest crowd each other. In DFT's layers those groups do crowd each other. The assumption stands in for a real layer's defects and for reactions on top of it, so the groups' amounts can add up to more than a real face holds. One further run has a single group. Where a layer was calculated in two cells, and its lone fragment binds more strongly in the wider one than in the narrower, that gain is left out, as is any smaller repulsion."}, "checks_against_measurements": ["This model missed our pass mark against published processes (70% of each outcome right, and temperatures within 50 K, better than guessing their median and 75% in order). So did an earlier version, whose cases guided its changes. It ran at its own doses, on flat faces, and is fitted to no case, but wasn't built blind to any. Growth counted, self-limited or not, at any temperature that the paper tried, unless one foreign solid stayed favoured. The figures are rev-vdW-DF2's. Its new cases are too few for a pass. Of 6 processes that grew the metal, it grew it in 3, but all of those are just old cases with one more dose. In 6 that grew an oxide or a nitride, it grew no metal, but nothing else either. For 7 precursors, its temperatures of decomposition were a mean 219 K from the published ones (42% of the absolute temperature; +162 K with its sign), or 120 K (23%; +40 K) if their carbon can become graphite, against 85 K for guessing their median. Many of the published ones are only upper bounds, and one is disputed. On the old cases, which are no test of the changes, it grew the metal in 19 of the 24 that did (RPBE in 4, and rev-vdW-DF2 in 2 if every adsorbate crowds every other), and wrongly in 3 of the 11 that didn't. It was off by 78 K (16%; +58 K) in 18 lowest reported temperatures of growth, against 47 K for guessing, and by 267 K (50%; +255 K) in 8 of decomposition, or 126 K (24%; +37 K) with graphite, against 86 K. Temperatures outside 50 to 650 °C count as those ends, and without graphite 9 of the 15 precursors didn't decompose below 650 °C. Most of the processes that grew the metal burn the ligands of Ru, Rh or Ir, and none confirms the model's growth from a chloride, or of a silicide or an aluminide.", "Against the tabulated enthalpies of 26 whole reactions of 12 precursors (halides, carbonyls and RuO₄), for each molecule of precursor, the mean absolute error was 1.57 eV (47% of the mean size) in rev-vdW-DF2, 1.59 (47%) in r²SCAN+rVV10, 1.94 (57%) in optB88-vdW and 1.76 (52%) in RPBE. Every one was too far uphill in every method, so the methods' spread doesn't show this error. VASP repeated three of them in all but RPBE, and was a further 0.05 to 0.36 eV uphill (2% to 13% of the error). In rev-vdW-DF2, 93 differences between them of over 0.3 eV (5.1 on average) were 15% off, and 95% had the right sign. So rev-vdW-DF2 missed our pass mark (0.5 eV and 15%). For 3 that burn two precursors' ligands, the mean absolute error was 5.53 eV (8.9% of the mean size) in rev-vdW-DF2, 4.46 (7.1%) in r²SCAN+rVV10, 5.67 (9.1%) in optB88-vdW and 4.88 (7.8%) in RPBE. So rev-vdW-DF2 missed our pass mark (the same).", "Against 15 barriers of small molecules on Ru, Rh, Ir and NiAl, derived from measurements (three are those of functionals that match molecular beams, one of them RPBE), the mean absolute error was 0.41 eV (46% of the mean size) in rev-vdW-DF2, 0.50 (55%) in r²SCAN+rVV10, 0.35 (39%) in optB88-vdW and 0.16 (18%) in RPBE. On average rev-vdW-DF2 put the 7 from the gas 0.56 eV (77%) too low, the 5 splittings on the surface 0.29 eV (31%) too low and the 3 recombinations 0.28 eV (22%) too high. In rev-vdW-DF2, 29 differences between them of over 0.2 eV (0.87 on average) were 58% off, and 86% had the right sign. So rev-vdW-DF2 missed our pass mark (0.2 eV and 25%, with differences under 50% off and 85% right in sign). RPBE met it. Trends between faces are barely tested. No measured case had a halogen, a precursor or a large ligand, or was on Mo or a silicide.", "Against 9 binding energies of H, O and small molecules on Ru, Rh and Ir, derived from measurements, the mean absolute error was 0.33 eV (29% of the mean size) in rev-vdW-DF2, 0.49 (43%) in r²SCAN+rVV10, 0.33 (29%) in optB88-vdW and 0.29 (25%) in RPBE. In rev-vdW-DF2, all of them were too strong. RPBE's error is mostly that of NH₃ and two alkanes, which it binds too weakly or not at all. In rev-vdW-DF2, 7 differences between them of over 0.2 eV (0.61 on average) were 25% off, and 100% had the right sign. So rev-vdW-DF2 missed our pass mark (0.2 eV and 25%, with differences under 50% off and 85% right in sign). Trends between faces are barely tested. No measured case had a halogen, a precursor or a large ligand, or was on Mo or a compound."], "this_network": {"fragments": 61, "steps": {"with a saddle": 71, "with no saddle on their lowest proposed path": 2, "with an estimated top": 5}, "layers": 11}, "how_steps_are_given": "Each functional's list is the reaction energy and the barrier (electronic, in eV), and log10 of the rate constant per second at 200, 300 and 400 °C. All are for the bare face, and count from reactants that lie apart, so crowding changes them. A rate is the constant times each reactant's coverage, and a landing's is for one site at its dose's pressure. The bonds and the prefactor are rev-vdW-DF2's, and the prefactor goes with the electronic barrier at 300 °C. The lists of fastest steps rank only scissions, chosen transfers and desorption, and not additions or most other reverse steps, which may be faster.", "cycle": {"simulation": "rev-vdW-DF2's at 400 °C", "outcome": "the cycles deposit an excess of the co-reactant's metal, with solid C favoured; the co-reactant by itself, from the clean face, goes on depositing its own metal", "route": "A closed route for one unit of film, which doesn't run at any useful rate. It's pieced together from the commonest steps in any of that simulation's cycles, with a preference for taking up a co-reactant and for ordinary by-products. It builds more of a large ligand than it takes up, by running that ligand's breakdown backwards. That is unlikely to be real, as the listed steps can make few other large molecules.", "net": {"reaction": "Ru(C6H6)(chd)(g) + Al(CH3)3(g) + 3/14 H2(g) → RuAl(s) + chd(g) + 8/7 C6H6(g) + 15/7 CH4(g)", "electronic energy, and free energy at 200, 300 and 400 °C with each gas at 1 bar, in eV": {"rev-vdW-DF2": [-3.21, -4.21, -4.43, -4.63], "r²SCAN+rVV10": [-3.29, -4.3, -4.51, -4.72], "optB88-vdW": [-3.17, -4.18, -4.39, -4.6], "RPBE": [-3.44, -4.45, -4.66, -4.87]}, "agreement": "The functionals agree on the sign at 300 °C, where they differ by up to 0.27 eV, or 6% of its mean size.", "by_other_methods": {"about": "Enthalpy at 298 K, partly from measurement. The gases and the solid's free atoms are in each method, in Gaussians, with rev-vdW-DF2's vibrations. The atoms condense by their elements' measured enthalpies of sublimation (CRC Handbook, 2000), and a compound forms from its elements in rev-vdW-DF2. It has no spin–orbit coupling, whose lowering of a heavy atom would put deposition further downhill. No rate or simulation uses it. Against the tabulated enthalpies of 12 reductions of gaseous halides and oxides by H₂, the mean absolute error was 0.46 eV (20% of the mean size) in ωB97M-V, 0.55 (23%) in ωB97M(2) and 0.35 (15%) in CCSD(T). So ωB97M-V missed our pass mark (0.5 eV and 15%). On the 26 reactions by which the slabs' methods were checked, the mean absolute error was 0.72 eV (21% of the mean size) in ωB97M-V, 0.85 (25%) in ωB97M(2) and 0.32 (9.4%) in CCSD(T). On the 3 that burn ligands, the mean absolute error was 1.68 eV (2.7% of the mean size) in ωB97M-V, 1.68 (2.7%) in ωB97M(2) and 0.32 (2.1%) in CCSD(T) (on the 1 that gave a value). No scored case had Rh or Ir.", "enthalpy_at_25_°C_eV": {"CCSD(T)": -2.81, "ωB97M-V": -3.28, "ωB97M(2)": -2.38}}}, "doses": [{"dose": "Ru(C6H6)(chd)", "sum": "1/5 RuAl6(s) + Ru(C6H6)(chd)(g) → 6/5 RuAl(s) + chd(g) + C6H6(g)", "steps": [{"step": "Ru(C6H6)(chd)(g) → Ru(C6H6)(chd)*", "rev-vdW-DF2": [-0.63, 0.0, 3.7, 3.7, 3.6], "r²SCAN+rVV10": [-0.68, 0.0, 3.7, 3.7, 3.6], "optB88-vdW": [-0.75, 0.0, 3.7, 3.7, 3.6], "RPBE": [0.21, 0.21, -3.5, -2.8, -2.4]}, {"step": "Ru(C6H6)(chd)* → Ru(cyclo[CCHCHCHCHCH])(chd)* + H*", "rev-vdW-DF2": [-2.05, 0.66, 6.7, 7.6, 8.3], "r²SCAN+rVV10": [-1.82, 0.87, 4.5, 5.8, 6.7], "optB88-vdW": [-2.16, 0.67, 6.6, 7.5, 8.2], "RPBE": [-1.28, 1.18, 1.1, 3.0, 4.4], "bonds_at_the_saddle": "C–H 1.52 Å", "log10_prefactor": 13.4}, {"step": "Ru(cyclo[CCHCHCHCHCH])(chd)* → Ru(chd)* + cyclo[CCHCHCHCHCH]*", "rev-vdW-DF2": [0.25, 0.87, 4.0, 5.5, 6.6], "r²SCAN+rVV10": [0.34, 1.04, 2.3, 4.1, 5.4], "optB88-vdW": [0.17, 0.87, 4.1, 5.6, 6.7], "RPBE": [-0.4, 0.93, 3.5, 5.1, 6.2], "bonds_at_the_saddle": "Ru–C 3.34 Å", "log10_prefactor": 13.2}, {"step": "Ru(chd)* → Ru* + chd*", "note": "Its top isn't a converged saddle, but is held where a learned potential's was.", "rev-vdW-DF2": [0.91, 1.69, -4.6, -1.7, 0.4], "r²SCAN+rVV10": [1.27, 1.98, -7.7, -4.2, -1.7], "optB88-vdW": [0.73, 1.58, -3.4, -0.7, 1.3], "RPBE": [0.86, 1.76, -5.3, -2.2, -0.1], "log10_prefactor": 13.2}, {"step": "chd* → chd(g)", "rev-vdW-DF2": [1.75, 1.75, -0.1, 3.1, 5.3], "r²SCAN+rVV10": [1.69, 1.69, 0.6, 3.7, 5.8], "optB88-vdW": [1.82, 1.82, -0.8, 2.5, 4.8], "RPBE": [0.72, 0.72, 10.9, 12.2, 13.0], "log10_prefactor": 18.5}, {"step": "cyclo[CCHCHCHCHCH]* + H* → C6H6*", "rev-vdW-DF2": [-0.67, 1.22, 0.4, 2.6, 4.1], "r²SCAN+rVV10": [-0.73, 1.05, 2.1, 4.0, 5.4], "optB88-vdW": [-0.53, 1.38, -1.4, 1.1, 2.9], "RPBE": [-0.16, 1.38, -1.4, 1.1, 2.9], "bonds_at_the_saddle": "C–H 1.43 Å", "log10_prefactor": 13.3}, {"step": "C6H6* → C6H6(g)", "rev-vdW-DF2": [1.11, 1.11, 5.1, 7.1, 8.5], "r²SCAN+rVV10": [1.0, 1.0, 6.4, 8.2, 9.4], "optB88-vdW": [1.15, 1.15, 4.8, 6.8, 8.3], "RPBE": [0.08, 0.08, 13.0, 13.1, 13.1], "log10_prefactor": 16.9}, {"step": "1/5 RuAl6(s) → 1/5 RuAl(s) + Al*", "reaction_energy_eV": {"rev-vdW-DF2": 0.96, "r²SCAN+rVV10": 1.25, "optB88-vdW": 0.89, "RPBE": 0.92}}, {"step": "Ru* → Ru(s)", "reaction_energy_eV": {"rev-vdW-DF2": -1.54, "r²SCAN+rVV10": -1.83, "optB88-vdW": -1.37, "RPBE": -1.11}}, {"step": "Ru(s) + Al* → RuAl(s)", "reaction_energy_eV": {"rev-vdW-DF2": -2.03, "r²SCAN+rVV10": -2.45, "optB88-vdW": -1.98, "RPBE": -2.0}}]}, {"dose": "Al(CH3)3", "sum": "1/5 RuAl(s) + Al(CH3)3(g) → 1/5 RuAl6(s) + 1/7 cyclo[CCCCHCHCH]* + 15/7 CH4(g)", "steps": [{"step": "Al(CH3)3(g) → Al(CH3)3*", "rev-vdW-DF2": [-1.49, 0.0, 5.0, 4.9, 4.9], "r²SCAN+rVV10": [-1.71, 0.0, 5.0, 4.9, 4.9], "optB88-vdW": [-1.47, 0.0, 5.0, 4.9, 4.9], "RPBE": [-0.55, 0.0, 4.2, 3.4, 2.9]}, {"step": "Al(CH3)3* → Al(CH3)2* + CH3*", "rev-vdW-DF2": [0.43, 0.95, 3.7, 5.4, 6.6], "r²SCAN+rVV10": [0.63, 1.13, 1.8, 3.8, 5.3], "optB88-vdW": [0.37, 0.91, 4.1, 5.8, 6.9], "RPBE": [0.24, 0.85, 4.7, 6.3, 7.3], "bonds_at_the_saddle": "Al–C 3.68 Å", "log10_prefactor": 13.7}, {"step": "Al(CH3)2* → Al(CH3)* + CH3*", "rev-vdW-DF2": [0.34, 0.6, 6.4, 7.4, 8.2], "r²SCAN+rVV10": [0.66, 0.93, 2.8, 4.5, 5.7], "optB88-vdW": [0.33, 0.55, 6.9, 7.9, 8.6], "RPBE": [0.27, 0.68, 5.5, 6.7, 7.6], "bonds_at_the_saddle": "Al–C 3.56 Å", "log10_prefactor": 12.7}, {"step": "Al(CH3)* → Al* + CH3*", "rev-vdW-DF2": [-0.21, 0.18, 10.7, 11.0, 11.3], "r²SCAN+rVV10": [-0.04, 0.4, 8.4, 9.1, 9.6], "optB88-vdW": [-0.28, 0.11, 11.5, 11.7, 11.8], "RPBE": [-0.32, 0.21, 10.4, 10.8, 11.1], "bonds_at_the_saddle": "Al–C 2.97 Å", "log10_prefactor": 12.7}, {"step": "CH3* → CH2* + H*", "times": "4/7", "rev-vdW-DF2": [0.78, 1.94, -7.1, -3.8, -1.4], "r²SCAN+rVV10": [1.02, 2.0, -7.7, -4.3, -1.8], "optB88-vdW": [0.7, 2.04, -8.2, -4.7, -2.2], "RPBE": [0.83, 2.09, -8.7, -5.1, -2.5], "bonds_at_the_saddle": "C–H 1.45 Å", "log10_prefactor": 13.3}, {"step": "CH2* → CH* + H*", "times": "4/7", "rev-vdW-DF2": [0.54, 1.45, -1.0, 1.5, 3.2], "r²SCAN+rVV10": [0.58, 1.44, -0.9, 1.5, 3.3], "optB88-vdW": [0.58, 1.54, -2.0, 0.7, 2.5], "RPBE": [0.6, 1.62, -2.8, 0.0, 2.0], "bonds_at_the_saddle": "C–H 1.90 Å", "log10_prefactor": 14.2}, {"step": "CH* → C* + H*", "times": "2/7", "rev-vdW-DF2": [0.53, 1.45, -1.7, 0.8, 2.7], "r²SCAN+rVV10": [0.76, 1.45, -1.7, 0.9, 2.7], "optB88-vdW": [0.42, 1.48, -2.0, 0.6, 2.5], "RPBE": [0.43, 1.62, -3.5, -0.6, 1.4], "bonds_at_the_saddle": "C–H 1.67 Å", "log10_prefactor": 13.6}, {"step": "CH3* + C* → CH3C*", "times": "2/7", "rev-vdW-DF2": [0.09, 1.34, -1.5, 1.0, 2.8], "r²SCAN+rVV10": [0.0, 1.31, -1.1, 1.3, 3.0], "optB88-vdW": [0.18, 1.43, -2.4, 0.2, 2.1], "RPBE": [0.3, 1.49, -3.0, -0.3, 1.7], "bonds_at_the_saddle": "C–C 2.23 Å", "log10_prefactor": 12.8}, {"step": "CH3C* → CH2C* + H*", "times": "2/7", "rev-vdW-DF2": [0.16, 0.7, 6.6, 7.7, 8.5], "r²SCAN+rVV10": [0.22, 0.78, 5.7, 6.9, 7.8], "optB88-vdW": [0.13, 0.68, 6.8, 7.9, 8.6], "RPBE": [0.19, 0.79, 5.6, 6.9, 7.8], "bonds_at_the_saddle": "C–H 1.85 Å", "log10_prefactor": 13.8}, {"step": "CH2C* → CHC* + H*", "times": "2/7", "rev-vdW-DF2": [0.17, 0.81, 5.5, 6.8, 7.7], "r²SCAN+rVV10": [0.38, 1.03, 3.2, 4.9, 6.1], "optB88-vdW": [0.09, 0.74, 6.3, 7.4, 8.2], "RPBE": [0.11, 0.81, 5.5, 6.8, 7.7], "bonds_at_the_saddle": "C–H 1.82 Å", "log10_prefactor": 13.9}, {"step": "CHC* → C2* + H*", "times": "1/7", "rev-vdW-DF2": [0.29, 0.69, 6.6, 7.7, 8.4], "r²SCAN+rVV10": [0.27, 0.68, 6.6, 7.7, 8.5], "optB88-vdW": [0.2, 0.64, 7.1, 8.1, 8.8], "RPBE": [0.33, 0.81, 5.3, 6.6, 7.5], "bonds_at_the_saddle": "C–H 1.88 Å", "log10_prefactor": 13.7}, {"step": "CHC* + CH* → CHCHC*", "times": "1/7", "rev-vdW-DF2": [-1.02, 0.69, 5.4, 6.7, 7.6], "r²SCAN+rVV10": [-1.02, 0.65, 5.8, 7.0, 7.9], "optB88-vdW": [-1.08, 0.78, 4.4, 5.9, 6.9], "RPBE": [-1.0, 0.82, 4.0, 5.5, 6.6], "bonds_at_the_saddle": "C–C 2.24 Å", "log10_prefactor": 12.8}, {"step": "CHCHC* + CH* → CHCHCHC*", "times": "1/7", "rev-vdW-DF2": [-0.57, 0.76, 4.7, 6.1, 7.2], "r²SCAN+rVV10": [-0.66, 0.74, 4.9, 6.3, 7.3], "optB88-vdW": [-0.58, 0.81, 4.2, 5.7, 6.8], "RPBE": [-0.64, 0.88, 3.5, 5.1, 6.3], "bonds_at_the_saddle": "C–C 2.47 Å", "log10_prefactor": 12.9}, {"step": "CHCHCHC* + C2* → CCHCHCHCC*", "times": "1/7", "rev-vdW-DF2": [-0.65, 0.21, 9.8, 10.2, 10.5], "r²SCAN+rVV10": [-0.59, 0.24, 9.5, 9.9, 10.2], "optB88-vdW": [-0.52, 0.25, 9.5, 9.9, 10.2], "RPBE": [-0.39, 0.37, 8.1, 8.8, 9.3], "bonds_at_the_saddle": "C–C 2.27 Å", "log10_prefactor": 12.1}, {"step": "CCHCHCHCC* → cyclo[CCCCHCHCH]*", "times": "1/7", "note": "Its top isn't a converged saddle, but is held where a learned potential's was.", "rev-vdW-DF2": [-1.29, 0.86, 4.5, 6.1, 7.2], "r²SCAN+rVV10": [-1.35, 0.83, 4.9, 6.4, 7.5], "optB88-vdW": [-1.33, 0.95, 3.6, 5.3, 6.6], "RPBE": [-1.68, 0.73, 5.9, 7.3, 8.2], "log10_prefactor": 13.7}, {"step": "CH3* + H* → CH4*", "times": "15/7", "rev-vdW-DF2": [-0.03, 1.46, -2.7, -0.1, 1.9], "r²SCAN+rVV10": [-0.25, 1.28, -0.8, 1.5, 3.2], "optB88-vdW": [0.07, 1.63, -4.5, -1.5, 0.6], "RPBE": [-0.14, 1.6, -4.2, -1.3, 0.8], "bonds_at_the_saddle": "C–H 1.52 Å", "log10_prefactor": 12.8}, {"step": "CH4* → CH4(g)", "times": "15/7", "rev-vdW-DF2": [0.12, 0.12, 11.4, 11.5, 11.4], "r²SCAN+rVV10": [0.13, 0.13, 11.3, 11.4, 11.4], "optB88-vdW": [0.15, 0.15, 11.1, 11.2, 11.2], "RPBE": [-0.04, 0.0, 13.0, 12.8, 12.6], "log10_prefactor": 12.5}, {"step": "4/9 RuAl(s) + Al* → 1/9 Ru4Al13(s)", "times": "9/20", "reaction_energy_eV": {"rev-vdW-DF2": -1.17, "r²SCAN+rVV10": -1.48, "optB88-vdW": -1.11, "RPBE": -1.12}}, {"step": "1/11 Ru4Al13(s) + Al* → 4/11 RuAl6(s)", "times": "11/20", "reaction_energy_eV": {"rev-vdW-DF2": -0.8, "r²SCAN+rVV10": -1.06, "optB88-vdW": -0.71, "RPBE": -0.76}}]}, {"dose": "H2", "sum": "1/7 cyclo[CCCCHCHCH]* + 3/14 H2(g) → 1/7 C6H6(g)", "steps": [{"step": "H2(g) → H2*", "times": "3/14", "rev-vdW-DF2": [-0.05, 0.0, 5.8, 5.7, 5.7], "r²SCAN+rVV10": [-0.04, 0.0, 5.8, 5.7, 5.7], "optB88-vdW": [-0.06, 0.0, 5.8, 5.7, 5.7], "RPBE": [0.01, 0.01, 5.8, 5.7, 5.7]}, {"step": "H2* → 2 H*", "times": "3/14", "rev-vdW-DF2": [-0.34, 0.86, 1.5, 2.9, 3.9], "r²SCAN+rVV10": [-0.15, 0.84, 1.6, 3.0, 4.0], "optB88-vdW": [-0.44, 0.91, 0.9, 2.4, 3.4], "RPBE": [-0.33, 0.98, 0.2, 1.8, 3.0], "bonds_at_the_saddle": "H–H 1.11 Å", "log10_prefactor": 10.4}, {"step": "cyclo[CCCCHCHCH]* + H* → cyclo[CCCHCHCHCH]*", "times": "1/7", "rev-vdW-DF2": [-0.65, 0.96, 2.7, 4.5, 5.7], "r²SCAN+rVV10": [-0.7, 0.79, 4.5, 5.9, 7.0], "optB88-vdW": [-0.69, 1.12, 1.0, 3.0, 4.5], "RPBE": [-0.93, 1.09, 1.3, 3.3, 4.7], "bonds_at_the_saddle": "C–H 1.47 Å", "log10_prefactor": 12.9}, {"step": "cyclo[CCCHCHCHCH]* + H* → cyclo[CCHCHCHCHCH]*", "times": "1/7", "rev-vdW-DF2": [-0.32, 0.93, 3.2, 4.9, 6.1], "r²SCAN+rVV10": [-0.57, 0.73, 5.4, 6.7, 7.6], "optB88-vdW": [-0.23, 1.1, 1.5, 3.5, 4.9], "RPBE": [-0.36, 1.07, 1.7, 3.7, 5.1], "bonds_at_the_saddle": "C–H 1.46 Å", "log10_prefactor": 13.1}, {"step": "cyclo[CCHCHCHCHCH]* + H* → C6H6*", "times": "1/7", "values": "as above"}, {"step": "C6H6* → C6H6(g)", "times": "1/7", "values": "as above"}]}]}, "competing_reactions": {"fastest_steps_of_each_reactant_and_ligand": {"Ru(C6H6)(chd)*": [{"step": "Ru(C6H6)(chd)* → Ru(C6H6)(chd)(g)", "rev-vdW-DF2": [0.63, 0.63, 11.2, 12.2, 12.8], "r²SCAN+rVV10": [0.68, 0.68, 10.7, 11.8, 12.5], "optB88-vdW": [0.75, 0.75, 9.9, 11.1, 12.0], "RPBE": [-0.21, 0.0, 13.0, 13.1, 13.1], "log10_prefactor": 17.7}, {"step": "Ru(C6H6)(chd)* → Ru(cyclo[CCHCHCHCHCH])(chd)* + H*", "values": "as above"}, {"step": "Ru(C6H6)(chd)* → Ru(cyclo[CH2CHCHCHCHCH])(C6H6)* + H*", "rev-vdW-DF2": [-1.12, 0.76, 5.3, 6.4, 7.2], "r²SCAN+rVV10": [-0.7, 0.98, 3.0, 4.5, 5.5], "optB88-vdW": [-1.29, 0.8, 4.9, 6.1, 6.9], "RPBE": [-0.47, 1.12, 1.4, 3.2, 4.5], "bonds_at_the_saddle": "C–H 1.58 Å", "log10_prefactor": 13.1}], "Al(CH3)3*": [{"step": "Al(CH3)3* → Al(CH3)3(g)", "rev-vdW-DF2": [1.49, 1.49, 3.7, 6.3, 8.1], "r²SCAN+rVV10": [1.71, 1.71, 1.4, 4.4, 6.5], "optB88-vdW": [1.47, 1.47, 3.9, 6.5, 8.2], "RPBE": [0.55, 0.55, 13.0, 13.1, 13.1], "log10_prefactor": 19.4}, {"step": "Al(CH3)3* → Al(CH3)2* + CH3*", "values": "as above"}], "H2*": [{"step": "H2* → H2(g)", "rev-vdW-DF2": [0.05, 0.05, 11.7, 11.7, 11.6], "r²SCAN+rVV10": [0.04, 0.04, 11.8, 11.7, 11.6], "optB88-vdW": [0.06, 0.06, 11.6, 11.6, 11.5], "RPBE": [-0.01, 0.0, 12.3, 12.1, 12.0], "log10_prefactor": 12.1}, {"step": "H2* → 2 H*", "values": "as above"}], "chd*": [{"step": "chd* → cyclo[CH2CHCHCHCHCH]* + H*", "rev-vdW-DF2": [0.14, 1.09, 3.0, 4.9, 6.2], "r²SCAN+rVV10": [0.38, 1.2, 1.8, 3.9, 5.4], "optB88-vdW": [0.06, 1.07, 3.3, 5.1, 6.4], "RPBE": [0.17, 1.1, 2.9, 4.8, 6.1], "bonds_at_the_saddle": "C–H 1.85 Å", "log10_prefactor": 14.5}, {"step": "chd* → chd(g)", "values": "as above"}], "C6H6*": [{"step": "C6H6* → C6H6(g)", "values": "as above"}, {"step": "C6H6* → cyclo[CCHCHCHCHCH]* + H*", "rev-vdW-DF2": [0.67, 1.88, -4.6, -1.3, 1.1], "r²SCAN+rVV10": [0.73, 1.79, -3.6, -0.4, 1.8], "optB88-vdW": [0.53, 1.91, -4.9, -1.5, 0.9], "RPBE": [0.16, 1.55, -1.0, 1.7, 3.6], "bonds_at_the_saddle": "C–H 1.43 Å", "log10_prefactor": 15.3}], "CH3*": [{"step": "CH3* → CH2* + H*", "values": "as above"}, {"step": "CH3* → CH3(g)", "rev-vdW-DF2": [2.35, 2.35, -8.4, -4.3, -1.4], "r²SCAN+rVV10": [2.12, 2.12, -5.9, -2.2, 0.3], "optB88-vdW": [2.38, 2.38, -8.7, -4.5, -1.6], "RPBE": [2.03, 2.03, -5.0, -1.5, 1.0], "log10_prefactor": 16.4}]}, "the_precursor_alone": {"about": "One dose and purge of the precursor on the clean face at 400 °C, in rev-vdW-DF2's simulation.", "gases_given_off_less_taken_up_per_nm2": {"H2(g)": 0.89, "Ru(C6H6)(chd)(g)": -0.85, "C6H6(g)": 0.54}, "left_on_each_nm2": {"Ru(cyclo[CH2CHCHCHCHCH])*": 0.76, "cyclo[CCCCHCHCH]*": 0.2, "cyclo[CCCHCHCHCH]*": 0.13, "Ru(C6H6)*": 0.066}, "one_of_its_routes": "Ru(C6H6)(chd)(g) → Ru(cyclo[CH2CHCHCHCHCH])* + C6H6(g) + 1/2 H2(g)", "steps": [{"step": "Ru(C6H6)(chd)(g) → Ru(C6H6)(chd)*", "values": "as above"}, {"step": "Ru(C6H6)(chd)* → Ru(cyclo[CCHCHCHCHCH])(chd)* + H*", "values": "as above"}, {"step": "Ru(cyclo[CCHCHCHCHCH])(chd)* → Ru(chd)* + cyclo[CCHCHCHCHCH]*", "values": "as above"}, {"step": "Ru(chd)* → Ru(cyclo[CH2CHCHCHCHCH])* + H*", "rev-vdW-DF2": [0.25, 0.57, 8.1, 9.0, 9.6], "r²SCAN+rVV10": [0.45, 0.59, 7.9, 8.8, 9.5], "optB88-vdW": [0.2, 0.63, 7.4, 8.4, 9.1], "RPBE": [0.24, 0.54, 8.4, 9.3, 9.8], "bonds_at_the_saddle": "C–H 1.45 Å", "log10_prefactor": 14.0}, {"step": "cyclo[CCHCHCHCHCH]* + H* → C6H6*", "values": "as above"}, {"step": "C6H6* → C6H6(g)", "values": "as above"}, {"step": "2 H* → H2*", "times": "1/2", "rev-vdW-DF2": [0.34, 1.19, 0.7, 2.8, 4.3], "r²SCAN+rVV10": [0.15, 1.0, 2.8, 4.5, 5.8], "optB88-vdW": [0.44, 1.35, -1.0, 1.4, 3.2], "RPBE": [0.33, 1.31, -0.6, 1.8, 3.5], "bonds_at_the_saddle": "H–H 1.11 Å", "log10_prefactor": 13.3}, {"step": "H2* → H2(g)", "times": "1/2", "values": "as above"}]}, "by_thermodynamics": {"about": "Each reactant's most favourable overall reaction by itself or with the film, whatever its rate, among the calculated solids and this network's gases, by rev-vdW-DF2's free energy at 300 °C.", "Ru(C6H6)(chd)": {"reaction": "Ru(C6H6)(chd)(g) → Ru(s) + 17/2 C(s) + 7/2 CH4(g)", "electronic energy, and free energy at 200, 300 and 400 °C with each gas at 1 bar, in eV": {"rev-vdW-DF2": [-5.39, -7.0, -7.3, -7.58], "r²SCAN+rVV10": [-5.57, -7.17, -7.47, -7.75], "optB88-vdW": [-5.54, -7.15, -7.45, -7.73], "RPBE": [-4.44, -6.05, -6.35, -6.63]}, "agreement": "The functionals agree on the sign at 300 °C, where they differ by up to 1.12 eV, or 16% of its mean size."}, "Al(CH3)3": {"reaction": "2 RuAl(s) + Al(CH3)3(g) → Ru2Al3(s) + 3/4 C(s) + 9/4 CH4(g)", "electronic energy, and free energy at 200, 300 and 400 °C with each gas at 1 bar, in eV": {"rev-vdW-DF2": [-2.11, -2.4, -2.47, -2.52], "r²SCAN+rVV10": [-2.29, -2.58, -2.64, -2.7], "optB88-vdW": [-1.95, -2.24, -2.3, -2.36], "RPBE": [-1.98, -2.27, -2.34, -2.4]}, "agreement": "The functionals agree on the sign at 300 °C, where they differ by up to 0.34 eV, or 14% of its mean size."}, "H2": "none"}, "decomposition_in_the_gas": {"method": "Single points in Gaussian bases in our DFT code, on PBE0-D3(BJ) structures, for the single steps that a search with the learned potential OrbMol-v2 found likeliest. Saddles have transition-state theory's rates, and bonds that break without one a ceiling, from rejoining at every collision. The rates are for 10 Pa of the vapour in 100 Pa of N2, and are forward ones alone, so less is lost where the products rejoin. Surfaces, chains and routes of several steps aren't counted, and can be far faster. Against 5 measured rates of silanes' and aluminium alkyls' eliminations at high pressure, the rates were off by a mean factor of 18.1 in ωB97M-V, 19.8 in PBE0-D3(BJ) and 86.0 in r²SCAN-D4. As free-energy barriers, in ωB97M-V, 8 differences between them of over 0.2 eV (0.68 on average) were 29% off, and 100% had the right sign. So ωB97M-V missed our pass mark (tenfold, with differences under 50% off and 85% right in sign). No transition metal's rate was checked, nor the slowing at low pressure. These rates aren't in the simulation.", "Ru(C6H6)(chd)": {"fastest_at_400_°C": "Ru(C6H6)(chd) → Ru(chd) + C6H6", "doubts": ["A cyclic diene can pass its hydrogens to the metal and on to another ligand, or lose them as H2, in several steps, which the total lacks.", "Some of these results are doubtful; see the notes after them."], "log10 of a ceiling on the calculated channels' forward rate per second at 200, 300 and 400 °C": {"ωB97M-V": [-14.0, -8.3, -4.3], "PBE0-D3(BJ)": [-14.0, -8.3, -4.3], "r²SCAN-D4": [-15.0, -9.1, -5.0], "ωB97M(2)": [-20.2, -13.4, -8.6], "CCSD(T)": [-17.6, -11.3, -6.8]}, "notes_on_the_results": {"doubts": ["ωB97M-V's energy of Ru(C6H6)(chd) → Ru(chd) + C6H6 is 33 kJ/mol below CCSD(T)'s 338 (both electronic), so the main value is unsure.", "The energy of Ru(C6H6)(chd) → Ru(chd) + C6H6 by ωB97M(2) lies 47 kJ/mol outside the other functionals' 305 to 314 (all electronic). Either side may be wrong."]}}, "Al(CH3)3": {"fastest_at_400_°C": "Al(CH3)3 → Al(CH3)2 + CH3", "log10 of a ceiling on the calculated channels' forward rate per second at 200, 300 and 400 °C": {"ωB97M-V": [-21.6, -14.8, -9.9], "PBE0-D3(BJ)": [-18.9, -12.6, -8.1], "r²SCAN-D4": [-17.6, -11.4, -7.1], "ωB97M(2)": [-21.1, -14.3, -9.6], "CCSD(T)": [-20.3, -13.7, -9.0]}}, "H2": {"fastest_at_400_°C": "H2 → 2 H", "log10 of a ceiling on the calculated channels' forward rate per second at 200, 300 and 400 °C": {"ωB97M-V": [-39.8, -31.6, -25.8], "PBE0-D3(BJ)": [-38.0, -30.1, -24.5], "r²SCAN-D4": [-39.4, -31.3, -25.6], "ωB97M(2)": [-39.8, -31.6, -25.8], "CCSD(T)": [-40.2, -31.9, -26.1]}}}}, "simulated_growth": {"about": "Simulated every 25 °C. Growth is the metal's atoms a nm² in the last cycle, and counts from 0.15. It's unlimited, as in chemical vapour deposition, if it's over 30 or if a dose of the precursor by itself still deposits over a quarter as much after 200 to 1,900 s of it, on the shared steps, which lack any traps or routes that this cycle's add. That deposit may then still be changing, by tenfold or more. What one reactant deposits otherwise is named at about that share, and etching is a net loss of the metal. Such rates assume an endless supply of gas. Self-limited growth needn't be saturated, since the cycle may clear the residues that stop a reactant by itself. A window is where growth is self-limited, the metal's share of the deposit is within 9 at.% of the film's, the precursor doesn't go on depositing with its residues, and no foreign solid is named. One is named only if it's favoured at the end of every dose (in unlimited growth, of the precursor's), among the elements and the incomplete set of compounds, nearly all binary, that were calculated. The face also has to hold over one atom a nm² of each of its foreign elements, even if only in whole ligands, so a solid may be favoured within a window too. Of several, the one that gains most for each of its atoms is named, though another may be more stable. All four functionals put every checked deposition from a halide, a carbonyl or RuO4 too far uphill, by about half of its enthalpy's mean size, so a lack of growth, or etching, may be false even where they agree.", "doubt": "Any metal from the precursor by itself grows at this compound face's rates, though it would soon cover the face, so such growth may be false. The precursor's carbon has no sink in the model's main runs, so any that stays shuts the face, and limits the growth by assumption. A lack of deposition by the precursor alone, or a window's upper end, is therefore no sign that it's stable. In the other limit, if its carbon can also become graphite with no barrier, which may be too easy, the precursor alone first goes on depositing at 475 °C in rev-vdW-DF2. Only bare C atoms and chains become graphite, so any other fragments can jam the face, and delay that by over 100 K.", "rev-vdW-DF2": {"outcomes": {"50 °C": "no growth of RuAl", "75 to 325 °C": "no growth of RuAl, with solid C favoured", "350 to 375 °C": "no growth of RuAl, with solid C favoured; the co-reactant by itself, from the clean face, goes on depositing its own metal", "400 to 425 °C": "the cycles deposit an excess of the co-reactant's metal, with solid C favoured; the co-reactant by itself, from the clean face, goes on depositing its own metal", "450 °C": "growth, off the film's composition, with solid C favoured; the co-reactant by itself, from the clean face, goes on depositing its own metal", "475 to 500 °C": "the cycles deposit an excess of the co-reactant's metal, off the film's composition, with solid C favoured; the co-reactant by itself, from the clean face, goes on depositing its own metal", "525 to 600 °C": "the cycles deposit an excess of the co-reactant's metal, off the film's composition; the co-reactant by itself, from the clean face, goes on depositing its own metal", "625 to 650 °C": "unlimited growth, off the film's composition, with solid C favoured; the co-reactant by itself, from the clean face, goes on depositing its own metal"}, "°C": [100, 150, 200, 250, 300, 350, 400], "Ru in a cycle": [0, 0, 0, 0, 0, 0.026, 0.078], "Al in a cycle": [0, 0, 0.015, 0, 0, 0.24, 2.5], "Ru from the precursor alone, with no sink for its carbon": [0, 0, 0, 0, 0, 0, 0.012], "Ru from the precursor alone, if its residues can form solids, and its carbon graphite, with no barrier": [0, 0, 0, 0, 0, 0, 0.015], "atoms from Al(CH3)3 alone, in one dose after a long exposure of the clean face": [0, 0, 0.0089, 0, 0.022, 0.36, 3.6], "still_changing_in_the_last_cycle": "350 °C", "C left in broken ligands by its first dose": [5.5, 5.1, 3.8, 1.8, 1.6, 1.7, 1.9], "at_375_°C_where_the_cycles_give_no_growth": {"left_on_each_nm2": {"Al*": 8.4, "Ru(cyclo[CH2CHCHCHCHCH])*": 1.7}, "most_limiting_step": "Ru(chd)* → Ru* + chd*, in the dose and purge of H2. Its barrier on the bare face is 1.69 eV. Made ten times faster both ways, it raises the growth a few cycles later from 0.049 to 0.25, the most of 33 tried that pile up no residue. Over the last 20 of 200 more cycles the mean growth is 0.23 with that haste, and 0.049 without. It makes a bare adatom, which real growth may not need."}}, "r²SCAN+rVV10": {"outcomes": {"50 to 75 °C": "no growth of RuAl", "100 to 250 °C": "no growth of RuAl, with solid C favoured", "275 to 300 °C": "no growth of RuAl, with solid C favoured; the co-reactant by itself, from the clean face, goes on depositing its own metal", "325 °C": "the cycles deposit an excess of the co-reactant's metal, with solid C favoured; the co-reactant by itself, from the clean face, goes on depositing its own metal", "350 to 550 °C": "the cycles deposit an excess of the co-reactant's metal, with solid Al4C3 favoured; the co-reactant by itself, from the clean face, goes on depositing its own metal", "575 °C": "the cycles deposit an excess of the co-reactant's metal, off the film's composition, with solid Al4C3 favoured; the co-reactant by itself, from the clean face, goes on depositing its own metal", "600 to 650 °C": "the cycles deposit an excess of the co-reactant's metal, off the film's composition; the co-reactant by itself, from the clean face, goes on depositing its own metal"}, "°C": [100, 150, 200, 250, 300, 350, 400], "Ru in a cycle": [0, 0, 0, 0, 0, 0, 0], "Al in a cycle": [0, 0, 0.0052, 0.016, 0.76, 8.6, 67], "Ru from the precursor alone, with no sink for its carbon": [0, 0, 0, 0, 0, 0, 0], "Ru from the precursor alone, if its residues can form solids, and its carbon graphite, with no barrier": [0, 0, 0, 0, 0, 0, 0], "atoms from Al(CH3)3 alone, in one dose after a long exposure of the clean face": [0, 0, 0.0057, 0.021, 0.77, 8.5, 65], "still_changing_in_the_last_cycle": "250 °C", "C left in broken ligands by its first dose": [0.32, 0.39, 0.44, 0.19, 0.015, 0.034, 0.13], "at_300_°C_where_the_cycles_give_no_growth": {"left_on_each_nm2": {"Al*": 5.9, "Ru(cyclo[CH2CHCHCHCHCH])*": 1.3, "Ru(C6H6)*": 0.066}, "most_limiting_step": "The face is still slowly filling with C, of which the doses remove less than they bring."}}, "optB88-vdW": {"outcomes": {"50 to 75 °C": "no growth of RuAl", "100 to 325 °C": "no growth of RuAl, with solid C favoured", "350 to 375 °C": "no growth of RuAl, with solid C favoured; the co-reactant by itself, from the clean face, goes on depositing its own metal", "400 to 425 °C": "the cycles deposit an excess of the co-reactant's metal, with solid C favoured; the co-reactant by itself, from the clean face, goes on depositing its own metal", "450 °C": "growth, off the film's composition, with solid C favoured; the co-reactant by itself, from the clean face, goes on depositing its own metal", "475 to 575 °C": "the cycles deposit an excess of the co-reactant's metal, off the film's composition, with solid C favoured; the co-reactant by itself, from the clean face, goes on depositing its own metal", "600 °C": "the cycles deposit an excess of the co-reactant's metal, off the film's composition; a dose converts or removes nearly all of the main solid within reach, so the amounts may depend on that assumed depth; the co-reactant by itself, from the clean face, goes on depositing its own metal", "625 to 650 °C": "unlimited growth, off the film's composition, with solid C favoured; a dose converts or removes nearly all of the main solid within reach, so the amounts may depend on that assumed depth; the co-reactant by itself, from the clean face, goes on depositing its own metal"}, "°C": [100, 150, 200, 250, 300, 350, 400], "Ru in a cycle": [0, 0, 0, 0, 0, 0, 0.0051], "Al in a cycle": [0, 0, 0.011, 0, 0.024, 0.15, 2.5], "Ru from the precursor alone, with no sink for its carbon": [0, 0, 0, 0, 0.0071, 0.025, 0.014], "Ru from the precursor alone, if its residues can form solids, and its carbon graphite, with no barrier": [0, 0, 0, 0, 0.0071, 0.025, 0.021], "atoms from Al(CH3)3 alone, in one dose after a long exposure of the clean face": [0, 0, 0.0087, 0, 0.0086, 0.28, 2.8], "still_changing_in_the_last_cycle": "225 and 350 °C", "C left in broken ligands by its first dose": [8.7, 8.3, 7.6, 5.8, 4.9, 4.9, 5.0], "at_375_°C_where_the_cycles_give_no_growth": {"left_on_each_nm2": {"Al*": 9.3, "cyclo[CCCCHCHCH]*": 1.3, "Ru(cyclo[CH2CHCHCHCHCH])*": 0.85, "cyclo[CCCHCHCHCH]*": 0.65}, "most_limiting_step": "H2* → 2 H*, in the dose and purge of H2. Its barrier on the bare face is 0.91 eV. Made ten times faster both ways, it raises the growth a few cycles later from 0.0073 to 0.2, the most of 22 tried that pile up no residue. Over the last 20 of 200 more cycles the mean growth is 0.21 with that haste, and 0.003 without."}}, "RPBE": {"outcomes": {"50 to 125 °C": "no growth of RuAl", "150 to 250 °C": "no growth of RuAl, with solid C favoured", "275 to 375 °C": "no growth of RuAl", "400 to 600 °C": "no growth of RuAl; the co-reactant by itself, from the clean face, goes on depositing its own metal", "625 to 650 °C": "the cycles deposit an excess of the co-reactant's metal; the co-reactant by itself, from the clean face, goes on depositing its own metal"}, "°C": [100, 150, 200, 250, 300, 350, 400], "Ru in a cycle": [0, 0, 0, 0, 0, 0, 0], "Al in a cycle": [0, 0, 0, 0.025, 0.054, 0.089, 0.12], "Ru from the precursor alone, with no sink for its carbon": [0, 0, 0, 0, 0, 0, 0], "Ru from the precursor alone, if its residues can form solids, and its carbon graphite, with no barrier": [0, 0, 0, 0, 0, 0, 0], "atoms from Al(CH3)3 alone, in one dose after a long exposure of the clean face": [0, 0, 0, 0.021, 0.059, 0.11, 0.18], "still_changing_in_the_last_cycle": "325 to 475 °C", "C left in broken ligands by its first dose": [0, 0, 0, 0, 0, 0, 0], "at_400_°C_where_the_cycles_give_no_growth": {"left_on_each_nm2": {"Al*": 4.2}}}, "rev-vdW-DF2, if every adsorbate crowds every other": {"50 °C": "no growth of RuAl", "75 to 325 °C": "no growth of RuAl, with solid C favoured", "350 to 375 °C": "no growth of RuAl, with solid C favoured; the co-reactant by itself, from the clean face, goes on depositing its own metal", "400 to 525 °C": "the cycles deposit an excess of the co-reactant's metal, with solid C favoured; the co-reactant by itself, from the clean face, goes on depositing its own metal", "550 to 650 °C": "the cycles deposit an excess of the co-reactant's metal; the co-reactant by itself, from the clean face, goes on depositing its own metal"}}, "one_simulated_cycle": {"about": "Cycle 96 of rev-vdW-DF2's simulation at 400 °C, on each nm². Only the largest amounts are given.", "doses": [{"dose": "Ru(C6H6)(chd)", "gases_given_off_less_taken_up": {"H2(g)": 0.11, "Ru(C6H6)(chd)(g)": -0.078, "C6H6(g)": 0.045, "chd(g)": 0.006}, "left_after_its_purge": {"Al*": 8.5, "Ru(cyclo[CH2CHCHCHCHCH])*": 1.5, "cyclo[CCCCHCHCH]*": 0.086}, "change_in_solids": {"Al(s)": -0.091}}, {"dose": "Al(CH3)3", "gases_given_off_less_taken_up": {"CH3(g)": 11, "Al(CH3)3(g)": -7.6, "AlH(CH3)2(g)": 5.2, "C2H2(g)": 0.0085}, "left_after_its_purge": {"Al*": 8.5, "Ru(cyclo[CH2CHCHCHCHCH])*": 1.5, "C2*": 0.74, "cyclo[CCCCHCHCH]*": 0.17}, "change_in_solids": {"Al(s)": 2.5}}, {"dose": "H2", "gases_given_off_less_taken_up": {"H2(g)": -0.89, "C2H2(g)": 0.72, "C6H6(g)": 0.14, "chd(g)": 0.014, "C2H4(g)": 0.011}, "left_after_its_purge": {"Al*": 8.5, "Ru(cyclo[CH2CHCHCHCHCH])*": 1.4, "cyclo[CCCCHCHCH]*": 0.055}, "change_in_solids": {"Al(s)": -0.25, "RuAl6(s)": 0.03}}]}, "simulated_window_up_to_400_°C": {"rev-vdW-DF2": "none", "r²SCAN+rVV10": "none", "optB88-vdW": "none", "RPBE": "none", "agreement": "No functional has one.", "rev-vdW-DF2, if every adsorbate crowds every other": "none"}}